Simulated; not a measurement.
{"formula": "Ge3Te2Se", "space_group": "C2/m", "property": "Seebeck coefficient against doping and temperature", "of": {"carriers": "electrons"}, "method": {"name": "Boltzmann equation at a constant relaxation time, on HSE06's bands with spin–orbit coupling, as our own script fitted them to its levels and r²SCAN's", "program": "The DFT code and BoltzTraP2 26.3.1", "known_error": "In our tests on five undoped semimetals at 300 K, it had the wrong sign in two, and missed the measured coefficients by 8 to 79 μV/K, while it gave another, Fe₂VAl, a false gap of about 1 eV. In later tests with the DFT code on ScAs and WSi₂, whose bands overlap by over 1 eV, it had the right signs, and missed their small coefficients by up to 7 μV/K. In our tests on 16 doped crystals with gaps under 1 eV in r²SCAN, it missed 66 measured coefficients by 20 μV/K in the median, and nine in ten by under 70."}, "notes": ["BoltzTraP2 interpolated the bands from 776 k-points that symmetry leaves distinct, and misses further points near the edges by about 10 meV.", "The undoped values hang on the gap, and the coefficient above all on the assumption that electrons and holes have the same relaxation time. At 300 K they hold only for a perfect crystal, since a real one's defects can outnumber so few carriers.", "Each mass is that of one parabolic band with as many electrons and the same conductivity or Seebeck coefficient. Those are of the electrons alone, and count the undoped crystal's own among them.", "The values without an axis are for grains of all orientations side by side. In so low a symmetry the axes are the conductivity's principal ones, which are found anew at each doping and temperature.", "While one sign of carrier conducts, the coefficient depends on how the relaxation time changes with energy, and not on its length. The second set of values has scattering in proportion to the density of states, which in doped crystals missed measurements by more, nearly always falling short, and sometimes had the wrong sign.", "Doping only moves the Fermi level in the static crystal's bands, which is crude at 10²¹ per cm³. Phonon drag and polarons are left out, and whether the crystal can be so doped or so heated isn't calculated.", "The remaining notes are on the crystal's structure and ground state.", "The ground state's two gaps alone don't show whether spin–orbit coupling has inverted the bands.", "With spin–orbit coupling a gap in r²SCAN+rVV10 is usually too narrow, unless the bands are inverted, so it needn't be nearer the real one than the gap without."], "caution": "Some of these results are doubtful; see the notes after them.", "structure": {"cell": {"a": 7.139, "b": 12.375, "c": 7.133, "beta": 109.54}, "sites": [["Ge", "4i", 0.2383, 0, 0.7408], ["Ge", "8j", 0.2489, 0.1714, 0.2613], ["Te", "2a", 0, 0, 0], ["Te", "2d", 0, 0.5, 0.5], ["Te", "4g", 0, 0.3373, 0], ["Se", "4h", 0, 0.1682, 0.5]], "relaxed_in": "r²SCAN+rVV10", "starting_structure": "a calculated one from the Alexandria database"}, "values": {"net_doping_per_cm3": [1e+18, 1e+19, 1e+20, 1e+21], "seebeck_coefficient_microvolt_per_K": {"300 K": [-379, -218, -126, -72], "600 K": [-234, -393, -240, -123], "900 K": [71, -213, -312, -162]}, "seebeck_coefficient_with_scattering_by_density_of_states_microvolt_per_K": {"300 K": [-235, -77, -15, -13], "600 K": [199, -169, -68, -28], "900 K": [182, 148, -98, -50]}, "seebeck_coefficient_by_axis_microvolt_per_K": {"best conducting": {"300 K": [-376, -219, -126, -75], "600 K": [-243, -388, -233, -127], "900 K": [59, -217, -303, -165]}, "second": {"300 K": [-372, -212, -130, -64], "600 K": [-201, -403, -248, -115], "900 K": [83, -221, -319, -154]}, "third": {"300 K": [-390, -224, -122, -75], "600 K": [-260, -388, -240, -128], "900 K": [72, -199, -315, -166]}}, "conductivity_over_relaxation_time_1e18_per_ohm_m_s": {"300 K": [0.26, 2.3, 16, 120], "600 K": [0.28, 1.6, 14, 110], "900 K": [2.0, 2.1, 12, 100]}, "conductivity_over_relaxation_time_by_axis_1e18_per_ohm_m_s": {"best conducting": {"300 K": [0.3, 2.5, 19, 130], "600 K": [0.31, 1.8, 16, 120], "900 K": [2.1, 2.3, 13, 110]}, "second": {"300 K": [0.26, 2.2, 16, 130], "600 K": [0.28, 1.6, 14, 110], "900 K": [2.0, 2.1, 12, 100]}, "third": {"300 K": [0.23, 2.1, 15, 110], "600 K": [0.26, 1.5, 13, 100], "900 K": [1.9, 2.0, 11, 95]}}, "undoped_seebeck_coefficient_microvolt_per_K": {"300 K": 252, "600 K": 153, "900 K": 105}, "undoped_seebeck_coefficient_with_scattering_by_density_of_states_microvolt_per_K": {"300 K": 490, "600 K": 264, "900 K": 181}, "undoped_seebeck_coefficient_by_axis_microvolt_per_K": {"best conducting": {"300 K": 258, "600 K": 137, "900 K": 92}, "second": {"300 K": 310, "600 K": 176, "900 K": 116}, "third": {"300 K": 144, "600 K": 144, "900 K": 106}}, "undoped_conductivity_over_relaxation_time_1e18_per_ohm_m_s": {"300 K": 0.0031, "600 K": 0.29, "900 K": 2.1}, "undoped_conductivity_over_relaxation_time_by_axis_1e18_per_ohm_m_s": {"best conducting": {"300 K": 0.0036, "600 K": 0.31, "900 K": 2.1}, "second": {"300 K": 0.0035, "600 K": 0.31, "900 K": 2.1}, "third": {"300 K": 0.0021, "600 K": 0.26, "900 K": 2.0}}, "undoped_carriers_of_each_sign_per_cm3": {"300 K": 3200000000000000.0, "600 K": 4.8e+17, "900 K": 5.1e+18}, "fermi_level_above_the_conduction_band_bottom_eV": {"300 K": [-0.03, 0.04, 0.13, 0.29], "600 K": [-0.16, -0.05, 0.08, 0.26], "900 K": [-0.23, -0.16, 0.01, 0.23]}, "conductivity_mass_in_electron_masses": {"300 K": [0.11, 0.12, 0.17, 0.23], "600 K": [0.17, 0.18, 0.2, 0.25], "900 K": [0.22, 0.22, 0.23, 0.28]}, "seebeck_mass_in_electron_masses": {"300 K": [0.41, 0.52, 1.0, 2.5], "600 K": [1.1, 1.1, 1.4, 2.3], "900 K": [1.7, 1.7, 1.8, 2.3]}, "highest_power_factor_over_relaxation_time_1e10_W_per_m_K2_s": {"300 K": 62, "600 K": 170, "900 K": 260}, "doping_at_that_power_factor_per_cm3": {"300 K": 1e+21, "600 K": 1e+21, "900 K": 1e+21}, "seebeck_coefficient_at_that_power_factor_microvolt_per_K": {"300 K": -72, "600 K": -123, "900 K": -162}, "with_a_coefficient_of_at_least_100_microvolt_per_K": {"highest_power_factor_over_relaxation_time_1e10_W_per_m_K2_s": {"300 K": 39}, "doping_at_that_power_factor_per_cm3": {"300 K": 3e+20}, "seebeck_coefficient_at_that_power_factor_microvolt_per_K": {"300 K": -101}}, "gap_of_these_bands_eV": 0.31}, "ground_state": {"method": "r²SCAN+rVV10", "program": "dft", "energy_above_hull_meV_per_atom": 73, "magnetic_order": "none"}, "notes_on_the_results": {"notes": ["The bands are r²SCAN's, corrected by a fit to HSE06's own levels at 50 k-points. Near the edges the fit misses a point that is left out of it by about 10 meV, on average.", "The bands have a gap of 0.31 eV, against a gap of 0.06 eV in r²SCAN with spin–orbit coupling. HSE06 was made self-consistent on a thin k-mesh, which can widen a narrow gap by about 0.05 eV.", "Within 0.3 eV of their bottom, the conduction bands have minima at the zone-boundary point k = (0, 1, 0) (one valley), at Γ (one valley, 0.01 eV higher), at the zone-boundary point k = (0.5, 0.5, −0.5) (2 valleys, 0.02 eV higher), at the zone-boundary point k = (0, 1, 0) (one valley, 0.17 eV higher) and further off at other points. Here k is in the reciprocal axes of the conventional cell. Near the conduction band's bottom the fit misses one of HSE06's own levels by 26 meV, so a valley there may be only the fit's, and the electrons' masses and coefficients may be well off. Valleys with a barrier of under 15 meV between them count as one.", "The undoped crystal's own electrons and holes change the coefficient by 10 μV/K or more up to 10¹⁸ per cm³ at 600 K and up to 10¹⁹ at 900 K, and the second set's often at heavier doping and lower temperature too. Those values, of which some even have their sign reversed, hang on the gap, and on giving electrons and holes the same relaxation time.", "The highest power factor is sought among the dopings of 10¹⁷ to 10²¹ per cm³ that give the coefficient the carriers' own sign, and leave the Fermi level within 0.5 eV of the gap. At 300, 600 and 900 K it is still rising at one of those limits. At 300 K its coefficient is under 100 μV/K in size, so the carriers' own conduction of heat would leave a poor thermoelectric.", "The remaining notes are on the crystal's structure and ground state.", "Another structure of this formula, one from OQMD in space group P3m1, lies 28 meV per atom below the crystal.", "In r²SCAN+rVV10, a gap as narrow as this crystal's is often half the real one, or less."]}, "run_times": {"this_property": ["r²SCAN single point, 2 runs (12 atoms): 10 s (36 k-points) and 20 s (135 k-points) on 4 vCPUs (AMD EPYC).", "r²SCAN single point with band energies, 4 runs (12 atoms, 100 k-points): from 9 s (bands at 32 k-points) to 20 s (bands at 150 k-points) on 16 vCPUs (AMD EPYC), summing to 48 s.", "r²SCAN single point with band energies (12 atoms, 100 k-points, bands at 8 k-points): 16 s on 4 vCPUs (AMD EPYC).", "r²SCAN+SOC single point with band energies, 16 runs (12 atoms, 4×4×4 k-mesh): from 22 s (bands at 8 k-points) to 1.8 min (bands at 81 k-points) on 16 vCPUs (Intel Xeon), summing to 15 min.", "Gaussian-process model of a hybrid's correction to the bands, 4 runs: 3 to 4 s each on 4 vCPUs (AMD EPYC), summing to 15 s.", "HSE06+SOC single point with band energies, 6 runs (12 atoms, 18 k-points, light settings): from 53 s (bands at 9 k-points) to 3.0 min (bands at 6 k-points) on 32 vCPUs, summing to 13 min.", "BoltzTraP2, band interpolation and Boltzmann transport (12 atoms, 14 bands, 776 irreducible k-points): 30 s on 4 vCPUs (AMD EPYC).", "BoltzTraP2, band interpolation and search for valleys (12 atoms, 14 bands, 776 irreducible k-points): 30 s on 4 vCPUs (AMD EPYC).", "Together these used 11 vCPU-hours."]}}